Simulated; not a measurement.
{"formula": "V8W", "space_group": "I4/mmm", "property": "plasma frequency and Fermi velocity", "method": {"name": "r²SCAN", "program": "The DFT code and BoltzTraP2 26.3.1", "known_error": "In our tests on 28 metals, its plasma frequencies missed the measured ones by 13% in the median and were mostly too high, most of all in the magnets Fe and FeSn, at 1.7 and 2.6 times the measured."}, "notes": ["BoltzTraP2 interpolated the bands from 13233 irreducible k-points. The sums over the Fermi surface are at 300 K, without spin–orbit coupling, averaged over magnetic domains. The plasma frequency is Drude's, unscreened. All electrons are taken to have one mean free path λ, which isn't calculated. Correlations that make electrons heavier are left out.", "These are the figures of the magnetic order that is given, and can change much with that order."], "caution": "The crystal's structure or ground state is in some doubt; see the notes after the results.", "values": {"plasma_frequency_eV": 4.42, "rms_fermi_velocity_1e5_m_per_s": 2.79, "resistivity_times_mean_free_path_1e-16_ohm_m2": 7.69, "lowest_plasma_frequency_eV": 3.77, "highest_plasma_frequency_eV": 5.49, "resistivity_times_mean_free_path_along_best_axis_1e-16_ohm_m2": 4.89, "resistivity_times_mean_free_path_along_worst_axis_1e-16_ohm_m2": 10.8}, "structure": {"cell": {"a": 9.038, "c": 3.015}, "sites": [["V", "8h", 0.3315, 0.3315, 0], ["V", "8i", 0.3356, 0, 0], ["W", "2a", 0, 0, 0]], "relaxed_in": "r²SCAN", "starting_structure": "a calculated one from the Alexandria database"}, "ground_state": {"method": "r²SCAN", "program": "dft", "energy_above_hull_meV_per_atom": 8, "magnetic_order": "antiferromagnetic", "kind_of_order_is_decided_in_this_method": false}, "notes_on_the_results": {"notes": ["The plasma frequency is 3.77 eV in the ab plane and 5.49 along c, with a root mean square of 4.42. On their own k-mesh, these sums have 1.31 states per eV and atom at the Fermi level.", "The resistivity times λ is 10.8 × 10⁻¹⁶ Ω m² in the ab plane and 4.89 along c, with a harmonic mean of 7.69.", "The remaining notes are on the crystal's structure and ground state.", "The magnetic order is undecided, since the lowest states are too close to rank with confidence. DFT often gives a metal weak moments that the real one lacks, so this one's may not be real.", "In its magnetic order, a distortion strains the crystal by up to 0.8%, which is averaged out in the structure that is given."]}, "run_times": {"this_property": ["r²SCAN single point with band energies, 60 runs (18 atoms, 384 k-points, spin-polarised): from 94 s (bands at 88 k-points) to 3.6 min (bands at 320 k-points) on 16 vCPUs (AMD EPYC), summing to 2.9 h.", "BoltzTraP2, band interpolation and Boltzmann transport, 4 runs (18 atoms, 38 bands): from 6 s (88 irreducible k-points) to 28 s (1,845 irreducible k-points) on 4 vCPUs (AMD EPYC), summing to 55 s.", "BoltzTraP2, band interpolation and Boltzmann transport, 2 runs (18 atoms, 38 bands): 1.8 min (5,114 irreducible k-points) and 12 min (13,233 irreducible k-points) on 32 vCPUs.", "Together these used 54 vCPU-hours."]}}